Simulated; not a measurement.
{"series": "Reduction of M(VI) with 3 × fluoride, at a net charge of −1, to M(V), with a proton for each electron", "what_changes": "the element M", "about": "These values are gathered from the members' own records, and the series may have further members that aren't given here. A pair of members is compared in the methods that have both. The methods disagree on it if two put it in opposite orders, each by more than any stated margin, and it's otherwise too close to tell if one is within that margin. Signs are counted likewise. A percentage is null where the mean size is within the margin. Agreement between methods doesn't show that they're right.", "quantities": [{"quantity": "standard potential against the hydrogen electrode, in V, with 12 outer waters", "methods_and_checks": ["Single points in def2-TZVPD and SMD water, with any CCSD(T) in a local approximation (DLPNO) and near its basis limit, on B3LYP-D4's structures and vibrations of the lowest forms that a learned potential proposed, at 25 °C. Any CCSD(T) has ωB97M-V's outer waters. All methods share their arrangements, which scatter by about 6 kJ/mol a solute, so small differences between members may be chance. Against 76 potentials that were measured, or follow from measured constants, ωB97M-V's values with 12 outer waters were 0.20 V off on average (34% of their mean size), with a mean error of +0.12. The other methods' average misses were: PBE0-D3(BJ) 0.19, r²SCAN-D4 0.31, CCSD(T) 0.08 (on 12). Between like-charged cases that differ only in the ion or the ligand, the 104 changes were off by 35% of their measured mean size, and 96% of the 83 of 0.2 V or more had the right sign. Within one oxidation state, the 46 changes were off by 14% of their measured mean size, and 100% of the 35 of 0.2 V or more had the right sign. The check of ωB97M-V, whose marks were 0.3 V, 50% and 85%, was passed."], "members": [{"member": "Mo", "note": "[MoO₂F₃(H₂O)]⁻ + H⁺ + e⁻ ⇌ [MoOF₃(OH)(H₂O)]⁻.", "ωB97M-V": 0.34, "PBE0-D3(BJ)": 0.22, "r²SCAN-D4": -0.17}, {"member": "W", "note": "[WO₂F₃(H₂O)]⁻ + H⁺ + e⁻ ⇌ [WOF₃(OH)(H₂O)]⁻.", "ωB97M-V": -0.32, "PBE0-D3(BJ)": -0.42, "r²SCAN-D4": -0.71}], "agreement": {"margin": 0.05, "all methods": {"on_each_member's_sign": {"agree": 1, "disagree": 1}, "on_each_pair's_order": {"agree": 1, "disagree": 0}}, "PBE0-D3(BJ) against ωB97M-V": {"on_each_member's_sign": {"agree": 2, "disagree": 0}, "on_each_pair's_order": {"agree": 1, "disagree": 0}, "mean_difference": -0.11, "mean_absolute_difference_as_percent_of_the_mean_size": 33.3, "mean_absolute_difference_in_changes_between_members_as_percent_of_their_mean_size": 3.0}, "r²SCAN-D4 against ωB97M-V": {"on_each_member's_sign": {"agree": 1, "disagree": 1}, "on_each_pair's_order": {"agree": 1, "disagree": 0}, "mean_difference": -0.45, "mean_absolute_difference_as_percent_of_the_mean_size": 136.4, "mean_absolute_difference_in_changes_between_members_as_percent_of_their_mean_size": 18.2}}}, {"quantity": "standard potential against the hydrogen electrode, in V, with no outer waters", "methods_and_checks": ["Single points in def2-TZVPD and SMD water, with any CCSD(T) in a local approximation (DLPNO) and near its basis limit, on B3LYP-D4's structures and vibrations of the lowest forms that a learned potential proposed, at 25 °C. Each species' form was chosen by ωB97M-V, allowing for outer waters, and so needn't be its lowest without them, or in another method. Against 76 potentials that were measured, or follow from measured constants, ωB97M-V's values with no outer waters were 0.47 V off on average (83% of their mean size), with a mean error of +0.43. The other methods' average misses were: PBE0-D3(BJ) 0.36, r²SCAN-D4 0.27, LC-ωPBE-D3(BJ) 0.44, CCSD(T) 0.29 (on 12). Between like-charged cases that differ only in the ion or the ligand, the 104 changes were off by 29% of their measured mean size, and 99% of the 83 of 0.2 V or more had the right sign. Within one oxidation state, the 46 changes were off by 18% of their measured mean size, and 100% of the 35 of 0.2 V or more had the right sign. The check of ωB97M-V, whose marks were 0.3 V, 50% and 85%, was missed."], "members": [{"member": "Mo", "note": "[MoO₂F₃(H₂O)]⁻ + H⁺ + e⁻ ⇌ [MoOF₃(OH)(H₂O)]⁻.", "ωB97M-V": 0.35, "PBE0-D3(BJ)": 0.21, "r²SCAN-D4": -0.17, "LC-ωPBE-D3(BJ)": 0.43}, {"member": "W", "note": "[WO₂F₃(H₂O)]⁻ + H⁺ + e⁻ ⇌ [WOF₃(OH)(H₂O)]⁻.", "ωB97M-V": -0.41, "PBE0-D3(BJ)": -0.52, "r²SCAN-D4": -0.82, "LC-ωPBE-D3(BJ)": -0.34}], "agreement": {"margin": 0.05, "all methods": {"on_each_member's_sign": {"agree": 1, "disagree": 1}, "on_each_pair's_order": {"agree": 1, "disagree": 0}}, "PBE0-D3(BJ) against ωB97M-V": {"on_each_member's_sign": {"agree": 2, "disagree": 0}, "on_each_pair's_order": {"agree": 1, "disagree": 0}, "mean_difference": -0.125, "mean_absolute_difference_as_percent_of_the_mean_size": 32.9, "mean_absolute_difference_in_changes_between_members_as_percent_of_their_mean_size": 3.9}, "r²SCAN-D4 against ωB97M-V": {"on_each_member's_sign": {"agree": 1, "disagree": 1}, "on_each_pair's_order": {"agree": 1, "disagree": 0}, "mean_difference": -0.465, "mean_absolute_difference_as_percent_of_the_mean_size": 122.4, "mean_absolute_difference_in_changes_between_members_as_percent_of_their_mean_size": 14.5}, "LC-ωPBE-D3(BJ) against ωB97M-V": {"on_each_member's_sign": {"agree": 2, "disagree": 0}, "on_each_pair's_order": {"agree": 1, "disagree": 0}, "mean_difference": 0.075, "mean_absolute_difference_as_percent_of_the_mean_size": 19.7, "mean_absolute_difference_in_changes_between_members_as_percent_of_their_mean_size": 1.3}}}]}